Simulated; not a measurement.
{"formula": "RhPt9Ga2", "space_group": "P4/mmm", "property": "Bader charges", "method": {"name": "r²SCAN, with Bader's analysis of the density", "program": "our DFT code", "known_error": "In our tests on over 100 crystals, our DFT code's and VASP's mean charges of an element differed by 0.01 e in the median, and by about 0.3 e at most, in perchlorates, where our DFT code's match a calculation with all the electrons."}, "notes": ["Sites are numbered by element in the order of the structure's list, and are given only where an element's atoms differ by 0.05 e or more.", "A Bader charge is not an oxidation state: in a salt it's usually smaller, and in an alloy it also counts how the atoms share the space.", "Our own script averages the atoms' charges, and gives any maximum of the density on a bond between two like atoms of a non-metal or metalloid to those atoms.", "Electrons between the atoms, as in an electride, count as an atom's unless the density has a maximum there.", "The values leave out spin–orbit coupling.", "The remaining notes are on the crystal's structure and ground state.", "The magnetic orders were compared without spin–orbit coupling, which is strong on Rh, and can change which is lowest.", "r²SCAN can give a metal moments that are too large, or that the real one lacks, and can choose the wrong order."], "caution": "The crystal's structure or ground state is in some doubt; see the notes after the results.", "values": {"mean_charges_e": {"Rh": 0.31, "Pt": -0.26, "Ga": 1.01}, "charges_of_unlike_sites_e": {"Pt1": -0.14, "Pt2": -0.34, "Pt3": -0.32, "Pt4": -0.22}, "mean_basin_volumes_Å3": {"Rh": 13.5, "Pt": 16.2, "Ga": 10.2}}, "structure": {"cell": {"a": 3.918, "c": 11.695}, "sites": [["Rh", "1a", 0, 0, 0], ["Pt", "1c", 0.5, 0.5, 0], ["Pt", "2e", 0, 0.5, 0.5], ["Pt", "2h", 0.5, 0.5, 0.3339], ["Pt", "4i", 0, 0.5, 0.1685], ["Ga", "2g", 0, 0, 0.3334]], "relaxed_in": "r²SCAN", "starting_structure": "a calculated one from the Alexandria database"}, "ground_state": {"method": "r²SCAN", "program": "our DFT code", "energy_above_hull_meV_per_atom": 39, "magnetic_order": "antiferromagnetic", "kind_of_order_is_decided_in_this_method": false}, "notes_on_the_results": {"notes": ["The remaining notes are on the crystal's structure and ground state.", "The magnetic order is undecided, since the lowest states are too close to rank with confidence."]}, "run_times": {"this_property": ["Our DFT code, r²SCAN single point with Bader charges (24 atoms, 400 k-points, spin-polarised): 52 s on 16 vCPUs (AMD EPYC)."]}}